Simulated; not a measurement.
{"formula": "Zr10GeBi6", "space_group": "P-31m", "property": "relaxed structure and formation energy", "method": {"name": "r²SCAN", "program": "dft", "known_error": "On compounds other than oxides and halides in our tests, it missed measured formation enthalpies by 0.06 eV per atom and volumes by 1.6% on average. Its competing phases and elements may have used any of our builds. Put on one zero, their energies agreed within 0.13 meV per atom in nine of ten, but about one magnetic run in fifty ended in another state."}, "notes": ["A learned potential took the relaxation's first steps, and DFT finished it. No distortion of lower symmetry was looked for, except any that an order of spins or orbitals brings, so the crystal may be unstable against one.", "The values with spin–orbit coupling rest on a further run, with no atom moved. All the others leave it out. In our tests on four compounds of Pb, formation energies lay 0.12 eV per atom below measured enthalpies on average without the coupling, and 0.03 below with it.", "The hull is built from a list of measured and predicted phases of these elements, in the same method. Most of those were relaxed by a learned potential and then loosely by DFT, which in a few left the potential's cell as it was.", "In our tests the cohesive energies of 22 transition metals missed by 0.4 eV per atom on average, and a compound carries its elements' errors in proportion.", "Without spin–orbit coupling, which lowers free atoms of Tl, Pb, Bi and Po, the cohesive energy is too high.", "The states at the Fermi level are averaged over about 0.1 eV.", "A label such as Zr1 counts that element's sites, in the structure's order.", "The formation energy is relative to ω-Zr (lower in r²SCAN than its usual form), diamond Ge and rhombohedral Bi.", "Our list of phases has no other structure of this formula, so none was compared."], "structure": {"cell": {"a": 8.729, "c": 5.931}, "sites": [["Zr", "2c", "1/3", "2/3", 0], ["Zr", "2d", "1/3", "2/3", 0.5], ["Zr", "6k", 0.2531, 0, 0.2656], ["Ge", "1a", 0, 0, 0], ["Bi", "6k", 0.3899, 0, 0.7522]], "relaxed_in": "r²SCAN", "before_relaxation": {"source": "a guess, made by putting other elements into another crystal's structure, and relaxing or resizing it with learned potentials", "space_group": "P-31m", "cell": {"a": 8.74, "c": 5.947}, "sites": [["Zr", "2c", "1/3", "2/3", 0], ["Zr", "2d", "1/3", "2/3", 0.5], ["Zr", "6k", 0.2537, 0, 0.2629], ["Ge", "1a", 0, 0, 0], ["Bi", "6k", 0.3887, 0, 0.753]]}}, "values": {"formation_energy_eV_per_atom": -0.554, "energy_above_hull_meV_per_atom": 0, "cohesive_energy_eV_per_atom": 4.93, "band_gap_eV": 0.0, "states_at_fermi_level_per_eV_per_atom": 0.58, "unenhanced_sommerfeld_coefficient_mJ_per_K2_per_mol_of_atoms": 1.36, "density_g_per_cm3": 9.5, "volume_Å3_per_atom": 23.02, "magnetic_order": "none", "formation_energy_with_spin_orbit_eV_per_atom": -0.519, "band_gap_with_spin_orbit_eV": 0.0, "states_at_fermi_level_with_spin_orbit_per_eV_per_atom": 0.49, "dimensions_of_bonding": 3, "is_polar": false, "nearest_neighbours_Å": {"Zr–Ge": 2.71, "Zr–Zr": 2.97, "Zr–Bi": 2.99}, "neighbours": {"Zr1": "8 Zr (2 at 2.97 and 6 at 3.67 Å) and 6 Bi at 3.07 Å", "Zr2": "8 Zr (2 at 2.97 and 6 at 3.60 Å) and 6 Bi at 3.08 Å", "Zr3": "1 Ge at 2.71 Å, 5 Bi (2 at 2.99, 2 at 3.12 and 1 at 3.27 Å) and 6 Zr (2 at 3.55, 2 at 3.60 and 2 at 3.67 Å)", "Ge": "6 Zr at 2.71 Å [octahedron]", "Bi": "9 Zr at 2.99 to 3.27 Å and 2 Bi at 3.51 and 3.56 Å"}, "shortest_distances_of_other_pairs_Å": {"Ge–Bi": 3.71}, "lowest_mixture_of_other_formulas": [{"formula": "Zr10Bi7", "space_group": "P-31m", "share_of_atoms": 0.471, "formation_energy_eV_per_atom": -0.463, "structure_is_by_analogy": true}, {"formula": "Zr5GeBi3", "space_group": "P6_3/mcm", "share_of_atoms": 0.374, "formation_energy_eV_per_atom": -0.607, "structure_is_by_analogy": true}, {"formula": "Zr6GeBi2", "space_group": "P-62m", "share_of_atoms": 0.156, "formation_energy_eV_per_atom": -0.587, "structure_is_from": "OQMD"}], "energy_above_that_mixture_meV_per_atom": -18}, "notes_on_the_results": {"notes": ["The relaxed crystal is itself among the listed phases, one built by analogy with a form of Zr₁₀HgBi₆.", "No lower state came from starting with parallel or opposed spins."]}, "run_times": {"relaxation_and_ground_state": ["The learned potential PET-MAD, first guess at the structure, which DFT may not use (17 atoms): 16 s on 4 vCPUs (AMD EPYC).", "r²SCAN single point, 2 runs (17 atoms): 14 s (96 k-points, light settings) and 28 s (36 k-points, spin-polarised) on 4 vCPUs (AMD EPYC).", "r²SCAN single point, 9 runs: from 9 s (17 atoms, 96 k-points, spin-polarised, light settings) to 22 s (34 atoms, 48 k-points, spin-polarised, light settings) on 16 vCPUs (AMD EPYC), summing to 2.0 min.", "r²SCAN relaxation (17 atoms, 175 k-points, 5 steps): 16 s on 16 vCPUs (AMD EPYC).", "r²SCAN single point with band energies (17 atoms, 175 k-points, bands at 90 k-points): 20 s on 16 vCPUs (AMD EPYC).", "r²SCAN single point with density of states (17 atoms, 80 k-points, 640-point k-mesh for the density of states): 15 s on 16 vCPUs (AMD EPYC).", "r²SCAN+SOC single point with density of states (17 atoms, 80 k-points, 640-point k-mesh for the density of states): 46 s on 16 vCPUs (AMD EPYC).", "Together these used 62 vCPU-minutes."]}}